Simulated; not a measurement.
{"formula": "Cu7Ag", "space_group": "P4/mmm", "property": "orbital make-up of the electronic states", "method": {"name": "r²SCAN, with Löwdin's projections of the states", "program": "our DFT code", "known_error": "In our tests on 61 crystals, our DFT code and VASP agreed within 0.05 eV on a centre and 1 point on a share nine times in ten, but another choice of orbitals often changes a share by 10 to 60% of itself, and typically moves a centre by 0.1 eV, or by 0.3 for an early metal's d and 0.7 for a metal's p."}, "notes": ["Our DFT code projects the states on free atoms' orbitals, made orthogonal by Löwdin's method, and our own script averages over energy, so counts and shares are approximate.", "A shell's centre is the mean energy of the middle 80% of its filled states, over all its element's atoms, and its marks are the means around their 10% and 90% points. Its count includes its share of the bonds, so a formally empty shell has one too.", "Energies are from the Fermi level, and states are counted down to −12 eV. A shell may have gaps between its marks, so its centre is a mean and needn't be a level. Weight in a distant band can pull a mark far out, and the centre too.", "Densities of states are of both spins, and are converged to about 5%, except beside narrow peaks and in dips. Those at the Fermi level are averaged over about 0.1 eV, so beside a steep edge they take in its tail."], "caution": "Some of these results are doubtful; see the notes after them.", "structure": {"cell": {"a": 5.216, "c": 3.587}, "sites": [["Cu", "1a", 0, 0, 0], ["Cu", "2f", 0, 0.5, 0], ["Cu", "4k", 0.24, 0.24, 0.5], ["Ag", "1c", 0.5, 0.5, 0]], "relaxed_in": "r²SCAN", "starting_structure": "a calculated one from the Open Quantum Materials Database"}, "values": {"filled_shells": {"Cu 3d": {"electrons_per_atom": 9.8, "centre_eV": -2.89, "lower_mark_eV": -4.4, "upper_mark_eV": -1.8}, "Ag 4d": {"electrons_per_atom": 9.8, "centre_eV": -5.51, "lower_mark_eV": -6.4, "upper_mark_eV": -2.9}}, "states_at_the_fermi_level_per_eV_per_atom": 0.3, "mean_states_per_eV_per_atom_in_ranges_from_the_fermi_level": {"−1.5 to 0 eV": 0.33, "−0.3 to 0 eV": 0.29, "0 to 0.3 eV": 0.28, "0 to 1.5 eV": 0.26}, "shares_at_the_fermi_level_percent": {"Cu 3d": 29, "Ag 4d": 3, "the rest": 68}, "states_at_the_fermi_level_per_eV_per_atom_of_its_element": {"Cu 3d": 0.099, "Ag 4d": 0.059}}, "ground_state": {"method": "r²SCAN", "program": "our DFT code", "energy_above_hull_meV_per_atom": 58, "magnetic_order": "none"}, "notes_on_the_results": {"notes": ["Within 1.5 eV of the Fermi level the density of states, per eV and atom and averaged over about 0.1 eV, is highest (0.55) at the lower end of that range. Within 1.5 eV of the Fermi level it is lowest (0.23) at the upper end of that range.", "The rest of the states lies in shells that aren't named, such as most elements' outer s, or in no orbital, as between the atoms. At the Fermi level it is so large that the named shells are a poor description. Most metals' empty p shells aren't projected on, so their neighbours' counts and shares take in part of that weight.", "The remaining notes are on the crystal's structure and ground state.", "Another structure of this formula, one from OQMD in space group Pmmm, lies 7 meV per atom below the crystal."]}, "run_times": {"this_property": ["Our DFT code, r²SCAN single point with density of states (8 atoms, 490 k-points, 3,042-point k-mesh for the density of states): 13 s on 16 vCPUs (AMD EPYC)."]}}